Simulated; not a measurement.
{"formula": "Mn2ZnN", "space_group": "R3m", "property": "relaxed structure and formation energy", "method": {"name": "r²SCAN", "program": "dft", "known_error": "On magnetic metals in our tests, it missed measured formation enthalpies by 0.08 eV per atom and volumes by 2% on average. Its competing phases and elements may have used any of our builds. Put on one zero, their energies agreed within 0.13 meV per atom in nine of ten, but about one magnetic run in fifty ended in another state."}, "notes": ["A learned potential took the relaxation's first steps, and DFT finished it. No distortion of lower symmetry was looked for, except any that an order of spins or orbitals brings, so the crystal may be unstable against one.", "The hull is built from a list of measured and predicted phases of these elements, in the same method. Most of those were relaxed by a learned potential and then loosely by DFT, which in a few left the potential's cell as it was.", "In our tests the cohesive energies of 22 transition metals missed by 0.4 eV per atom on average, and a compound carries its elements' errors in proportion.", "The states at the Fermi level are averaged over about 0.1 eV.", "A label such as Mn1 counts that element's sites, in the structure's order.", "r²SCAN can give a metal moments that are too large, or that the real one lacks, and can choose the wrong order.", "r²SCAN's large moments on Mn made several metals' volumes over 5% too large in our tests."], "values": {"formation_energy_eV_per_atom": -0.358, "energy_above_hull_meV_per_atom": 49, "cohesive_energy_eV_per_atom": 3.54, "band_gap_eV": 0.0, "states_at_fermi_level_per_eV_per_atom": 0.3, "unenhanced_sommerfeld_coefficient_mJ_per_K2_per_mol_of_atoms": 0.72, "density_g_per_cm3": 6.53, "volume_Å3_per_atom": 12.02, "magnetic_order": "antiferromagnetic", "kind_of_order_is_decided_in_this_method": true, "net_moment_μB_per_formula_unit": 0.0, "dimensions_of_bonding": 3, "is_polar": true, "nearest_neighbours_Å": {"Mn–N": 2.03, "Mn–Zn": 2.71}, "neighbours": {"Mn1": "3 N at 2.03 Å, 3 Zn at 2.71 Å and 9 Mn (3 at 2.86 and 6 at 2.89 Å)", "Mn2": "3 N at 2.04 Å, 3 Zn at 2.74 Å and 9 Mn (3 at 2.86 and 6 at 2.89 Å)", "Zn": "6 Mn (3 at 2.71 and 3 at 2.74 Å) and 6 Zn at 2.89 Å [anticuboctahedron]", "N": "6 Mn (3 at 2.03 and 3 at 2.04 Å) [NMn₆ octahedron]"}, "lowest_mixture_of_other_formulas": [{"formula": "Mn3N2", "space_group": "I4/mmm", "share_of_atoms": 0.536, "formation_energy_eV_per_atom": -0.585, "structure_is_from": "the Materials Project"}, {"formula": "MnZn3", "space_group": "Pm-3m", "share_of_atoms": 0.286, "formation_energy_eV_per_atom": -0.101, "structure_is_from": "the Materials Project"}, {"formula": "Mn3ZnN", "space_group": "Pm-3m", "share_of_atoms": 0.179, "formation_energy_eV_per_atom": -0.362, "structure_is_from": "the Materials Project"}], "energy_above_that_mixture_meV_per_atom": 49}, "structure": {"cell": {"a": 2.894, "c": 19.89}, "sites": [["Mn", "3a", 0, 0, 0], ["Mn", "3a", 0, 0, 0.2165], ["Zn", "3a", 0, 0, 0.4406], ["N", "3a", 0, 0, 0.6089]], "relaxed_in": "r²SCAN", "before_relaxation": {"source": "a calculated one from the Alexandria database", "space_group": "R3m", "cell": {"a": 2.805, "c": 19.388}, "sites": [["Mn", "3a", 0, 0, 0], ["Mn", "3a", 0, 0, 0.22], ["Zn", "3a", 0, 0, 0.4431], ["N", "3a", 0, 0, 0.6101]]}}, "notes_on_the_results": {"notes": ["Through its 3 N, each Mn shares edges with 3 Mn, and corners with 9 Mn (Mn–N–Mn 90 to 179°). That count leaves out Zn.", "The formation energy is relative to antiferromagnetic δ-Mn (lower in r²SCAN than its usual form), hcp Zn and N₂ molecules.", "Another structure of this formula, one from OQMD in space group Cmcm, lies 33 meV per atom below the crystal. That structure has a formation energy of −0.390 eV per atom and 11.8 Å³ per atom, and is listed with 8 atoms in its primitive cell. On its own mesh of k-points, that structure's gap is zero in r²SCAN (a full calculation may find another magnetic order, and a gap that differs by about 1 eV).", "In its magnetic order, a distortion strains the crystal by up to 1.3% and shifts atoms by up to 0.02 Å, which is averaged out in the structure that is given. Before that averaging, Mn1 has 3 N (2 at 2.01 and 1 at 2.06 Å); Mn2 has 3 N (1 at 2.02, 1 at 2.03 and 1 at 2.07 Å)."]}, "run_times": {"relaxation_and_ground_state": ["The learned potential PET-OMat, first guess at the structure, which DFT may not use (4 atoms): 10 s on 4 vCPUs (AMD EPYC).", "r²SCAN single point, 25 runs: from 7 s (4 atoms, 784 k-points, light settings) to 28 s (8 atoms, 392 k-points, spin-polarised, light settings) on 4 vCPUs (Intel Xeon), summing to 5.8 min.", "r²SCAN single point, 12 runs (spin-polarised): from 8 s (16 atoms, 200 k-points, light settings) to 2.7 min (16 atoms, 1,568 k-points) on 16 vCPUs, summing to 7.7 min.", "r²SCAN relaxation (4 atoms, 1,024 k-points, spin-polarised, 7 steps): 43 s on 4 vCPUs (Intel Xeon).", "r²SCAN relaxation, 10 runs (spin-polarised): from 12 s (4 atoms, 1,024 k-points, 10 steps) to 51 s (8 atoms, 3,136 k-points, 6 steps) on 16 vCPUs, summing to 4.6 min.", "r²SCAN single point with band energies (16 atoms, 1,568 k-points, bands at 310 k-points, spin-polarised): 5.5 min on 16 vCPUs (Intel Xeon).", "Together these used 5.2 vCPU-hours."]}}